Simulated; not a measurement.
{"formula": "BiInBr4", "space_group": "C2/c", "property": "relaxed structure and formation energy", "method": {"name": "r²SCAN+rVV10", "program": "dft"}, "notes": ["The values with spin–orbit coupling rest on a further run, with no atom moved. All the others leave it out. In our tests on four compounds of Pb, formation energies lay 0.12 eV per atom below measured enthalpies on average without the coupling, and 0.03 below with it.", "The hull is built from a list of measured and predicted phases of these elements, in the same method. Most of those were relaxed by a learned potential and then loosely by DFT, which in a few left the potential's cell as it was.", "Without spin–orbit coupling, which lowers free atoms of Tl, Pb, Bi and Po, the cohesive energy is too high.", "A label such as Br1 counts that element's sites, in the structure's order.", "Our list of phases has no other structure of this formula, so none was compared.", "Without spin–orbit coupling, the gap in r²SCAN+rVV10 of a compound of Pb, Bi or Po can be far wider than the real one, as it is in PbTe and Bi₂Te₃.", "With spin–orbit coupling a gap in r²SCAN+rVV10 is usually too narrow, so it needn't be nearer the real one than the gap without."], "caution": "Some of these results are doubtful; see the notes after them.", "values": {"formation_energy_eV_per_atom": -0.753, "energy_above_hull_meV_per_atom": 100, "cohesive_energy_eV_per_atom": 2.61, "band_gap_eV": 2.06, "gap_is_direct": false, "least_direct_gap_eV": 2.2, "density_g_per_cm3": 4.9, "volume_Å3_per_atom": 36.37, "magnetic_order": "none", "formation_energy_with_spin_orbit_eV_per_atom": -0.69, "band_gap_with_spin_orbit_eV": 1.39, "least_direct_gap_with_spin_orbit_eV": 1.54, "dimensions_of_bonding": 3, "is_polar": false, "nearest_neighbours_Å": {"Bi–Br": 2.78, "In–Br": 3.14}, "neighbours": {"Bi": "6 Br (2 at 2.78, 2 at 2.89 and 2 at 3.00 Å) [BiBr₆ octahedron, angles 82 to 102°]", "In": "6 Br (2 at 3.14, 2 at 3.32 and 2 at 3.40 Å) [2 more Br at 3.99 Å]", "Br1": "2 Bi at 2.89 and 3.00 Å (90° apart) and 1 In at 3.40 Å", "Br2": "1 Bi at 2.78 Å and 2 In at 3.14 and 3.32 Å"}, "lowest_mixture_of_other_formulas": [{"formula": "InBr3", "space_group": "C2/m", "share_of_atoms": 0.667, "formation_energy_eV_per_atom": -1.007, "structure_is_from": "the Materials Project"}, {"formula": "BiBr3", "space_group": "C2/m", "share_of_atoms": 0.222, "formation_energy_eV_per_atom": -0.814, "structure_is_from": "the Materials Project"}, {"formula": "Bi", "share_of_atoms": 0.111}], "energy_above_that_mixture_meV_per_atom": 100}, "structure": {"cell": {"a": 10.674, "b": 15.405, "c": 6.968, "beta": 130.38}, "sites": [["Bi", "4e", 0, 0.075, 0.25], ["In", "4e", 0, 0.357, 0.25], ["Br", "8f", 0.2264, 0.0544, 0.7912], ["Br", "8f", 0.1571, 0.1999, 0.1844]], "relaxed_in": "r²SCAN+rVV10", "before_relaxation": {"source": "a calculated one from the Alexandria database", "space_group": "C2/c", "cell": {"a": 9.657, "b": 17.479, "c": 7.4, "beta": 120.65}, "sites": [["Bi", "4e", 0, 0.0671, 0.25], ["In", "4e", 0, 0.323, 0.25], ["Br", "8f", 0.1988, 0.0555, 0.7044], ["Br", "8f", 0.2028, 0.1797, 0.2367]]}}, "notes_on_the_results": {"notes": ["DFT reaches this structure both by itself and after a learned potential has taken the relaxation's first steps. No distortion of lower symmetry was looked for, except any that an order of spins or orbitals brings, so the crystal may be unstable against one.", "The crystal's relaxation moved far from the starting structure.", "Through its 6 Br, Bi shares edges with 2 Bi and 3 In, and corners with 2 In. Through its 6 Br, In shares edges with 3 Bi and 2 In, and corners with 2 Bi.", "The formation energy is relative to rhombohedral Bi, fcc In and solid Br₂.", "No moments survive from a start with parallel spins.", "The band gap is indirect, from Γ to a point near k = (0, 1, 0.07). The least direct gap lies at the zone-boundary point k = (0, 1, 0). Here k is in the reciprocal axes of the conventional cell."], "on_the_method": {"known_error": "On compounds with a large volume per atom in our tests, it missed measured formation enthalpies by 0.06 eV per atom and volumes by 1.7% on average. Its competing phases and elements may have used any of our builds. Put on one zero, their energies agreed within 0.13 meV per atom in nine of ten, but about one magnetic run in fifty ended in another state."}}, "run_times": {"relaxation_and_ground_state": ["The learned potential PET-MAD, first guess at the structure, which DFT may not use (12 atoms): 12 s on 4 vCPUs (AMD EPYC).", "r²SCAN+rVV10 single point, 3 runs (12 atoms): from 9 s (24 k-points, spin-polarised) to 18 s (3×3×3 k-mesh, spin-polarised) on 4 vCPUs, summing to 37 s.", "r²SCAN+rVV10 relaxation, 6 runs (12 atoms): from 12 s (16 k-points, 2 steps) to 45 s (24 k-points, 10 steps) on 4 vCPUs (Intel Xeon), summing to 2.4 min.", "r²SCAN+rVV10 single point with band energies, 2 runs (12 atoms, 24 k-points): 12 s (bands at 18 k-points) and 16 s (bands at 66 k-points) on 4 vCPUs.", "r²SCAN+rVV10+SOC single point with band energies (12 atoms, 16 k-points, bands at 12 k-points): 18 s on 4 vCPUs (AMD EPYC 9R45).", "r²SCAN+rVV10+SOC single point with band energies (12 atoms, 16 k-points, with a search for the band edges over many further k-points): 13 s on 16 vCPUs (Intel Xeon 6975P-C).", "Together these used 19 vCPU-minutes."]}}